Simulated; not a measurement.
{"formula": "K2Po", "space_group": "Fm-3m", "property": "spin–orbit splittings at the band edges", "method": {"name": "r²SCAN with spin–orbit coupling", "program": "dft", "known_error": "In our tests on 11 semiconductors with no atom heavier than tellurium, r²SCAN's split-off energies were typically 5% under the measured ones (in Carrier and Wei, arXiv:cond-mat/0403409), while its gaps are usually too narrow, and its spin splittings have had only one test against measurement (Sakano et al., arXiv:1205.3005)."}, "notes": ["The bands, and so the gap, were made self-consistent with spin–orbit coupling, with no atom moved.", "The crystal has an inversion, which with time reversal keeps every level twofold, so no band's spins are split.", "The remaining notes are on the crystal's structure and ground state.", "Nearly all the compounds of Po from which the hull is built are copies of like elements' compounds, so a missing competing phase is likelier than usual.", "Without spin–orbit coupling, the gap in r²SCAN+rVV10 of a compound of Pb, Bi or Po can be far wider than the real one, as it is in PbTe and Bi₂Te₃.", "With spin–orbit coupling a gap in r²SCAN+rVV10 is usually too narrow, so it needn't be nearer the real one than the gap without."], "caution": "The crystal's structure or ground state is in some doubt; see the notes after the results.", "structure": {"cell": {"a": 8.295}, "sites": [["K", "8c", 0.25, 0.25, 0.25], ["Po", "4a", 0, 0, 0]], "relaxed_in": "r²SCAN+rVV10", "starting_structure": "a guess, made by putting other elements into another crystal's structure, with its cell estimated from like compounds, by learned potentials and a fit to DFT's volumes"}, "values": {"r²SCAN_gap_without_the_coupling_eV": 2.09, "r²SCAN_gap_with_the_coupling_eV": 1.52, "valence_top_at": "L", "conduction_bottom_at": "Γ", "valence_spin_splitting_meV": 0, "valence_spin_splitting_coefficient_α_eV_Å": 0, "conduction_spin_splitting_meV": 0, "conduction_spin_splitting_coefficient_α_eV_Å": 0}, "ground_state": {"method": "r²SCAN+rVV10", "program": "dft", "energy_above_hull_meV_per_atom": 5, "magnetic_order": "none"}, "notes_on_the_results": {"notes": ["Without the coupling, the valence edge at L has three levels within 765 meV. With it, the second pair of levels there lies 596 meV lower than the first, and the third 2.25 eV lower. The closest fit to one threefold level has a split-off energy of 1.84 eV. That doesn't count as a value, since levels so far apart may be unrelated, and fit by chance.", "Without the coupling, the conduction edge isn't a threefold level that lies clear of the other bands, so it gets no split-off energy.", "The remaining notes are on the crystal's structure and ground state.", "The crystal lies 5 meV per atom above another structure of this formula, one built by analogy with a form of Rb₂Te, in space group Pnma."]}, "run_times": {"this_property": ["r²SCAN single point, 2 runs (3 atoms): 3 s (4×4×4 k-mesh) and 5 s (7×7×7 k-mesh) on 4 vCPUs (Intel Xeon).", "r²SCAN single point with band energies, 2 runs (3 atoms, 4×4×4 k-mesh): 4 s (bands at 33 k-points) and 4 s (bands at 12 k-points) on 4 vCPUs (Intel Xeon).", "r²SCAN+SOC single point with band energies (3 atoms, 4×4×4 k-mesh, with a search for the band edges over many further k-points): 14 s on 16 vCPUs (Intel Xeon).", "Together these used 4.8 vCPU-minutes."]}}